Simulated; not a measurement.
{"formula": "SrPdSi", "space_group": "P2_13", "property": "phonon-limited electrical resistivity", "method": {"name": "Harmonic phonons and their coupling to the electrons by linear response in r²SCAN, without spin–orbit coupling, and then the Boltzmann equation, whose result our own script scales to the converged plasma energy", "program": "dft", "known_error": "In our tests it gave 0.35 to 1.6 times the measured resistivities of 37 compounds, and typically 0.85 times."}, "notes": ["The mesh of phonons stands for a supercell 11 Å wide. The electrons' smearing of 0.4 eV, with which the phonons were calculated, can hide a weak charge-density wave. For the sums over the Fermi surface, the phonons and their coupling were interpolated onto a much denser mesh.", "The wire is a square one along an edge of the cubic cell, whose walls scatter every electron diffusely. Wires in other directions may differ: in our two tests on cubic metals, they gave up to 7% more in NiAl, and about twice as much in ReO₃.", "In our tests on 20 superconductors, λ in r²SCAN was typically 1.5 times the value inferred from experiment."], "caution": "Some of these results are doubtful; see the notes after them.", "values": {"resistivity_300K_microohm_cm": 29, "resistivity_rise_300K_percent_per_K": 0.37, "resistivity_77K_microohm_cm": 4.5, "resistivity_of_8nm_wire_along_best_of_three_axes_300K_microohm_cm": 68, "current_weighted_mean_free_path_300K_nm": 15, "drude_lifetime_300K_fs": 26, "electronic_thermal_conductivity_by_wiedemann_franz_300K_W_per_m_K": 25, "plasma_energy_eV": 2.6, "root_mean_square_fermi_speed_1e6_m_per_s": 0.54, "states_of_both_spins_at_fermi_level_per_eV_per_atom": 0.2, "electron_phonon_coupling_lambda": 0.17, "transport_electron_phonon_coupling": 0.17, "phonon_energy_below_which_half_of_the_transport_coupling_lies_meV": 15, "phonon_energy_below_which_half_of_the_resistivity_at_77K_lies_meV": 11}, "structure": {"cell": {"a": 6.527}, "sites": [["Sr", "4a", 0.1196, 0.1196, 0.1196], ["Pd", "4a", 0.8404, 0.8404, 0.8404], ["Si", "4a", 0.4117, 0.4117, 0.4117]], "relaxed_in": "r²SCAN", "starting_structure": "a calculated one from the Materials Project"}, "ground_state": {"method": "r²SCAN", "program": "dft", "energy_above_hull_meV_per_atom": 0, "magnetic_order": "none"}, "notes_on_the_results": {"notes": ["In μΩ cm, the resistivity is 1207 times the transport coupling, λ_tr, over the square of the plasma energy in eV, times 0.94 for how fully 300 K excites the phonons, and times 1.00 for the rest: the current favours the states that scatter least, and the bands change within kT of the Fermi level. The rise with temperature and the value at 77 K are by Ziman's formula, which at 77 K lay 10 to 80% above the full Boltzmann equation in our tests.", "The mean free path isn't scaled to the converged plasma energy, and its convergence with the mesh for the Fermi surface wasn't checked. With an eighth of the points on the mesh for the Fermi surface, the resistivity comes out 1% lower, and the wire's differs by 7%. The full mesh's density of states is within 3% of the converged one. The phonons' own mesh wasn't refined. At q = (0.5, 0, 0) and q = (0.5, 0.5, 0.5) in the reciprocal axes of the cell that is given, where a distortion would double the primitive cell, the phonons are merely interpolated, so an instability there could be missed.", "The remaining notes are on the crystal's structure and ground state.", "Learned potentials relaxed some other structures of this formula and put them higher, and DFT didn't calculate them, so one may still be lower."]}, "run_times": {"this_property": ["r²SCAN single point, 2 runs (12 atoms): 7 s (32 k-points) and 25 s (432 k-points) on 4 vCPUs (AMD EPYC).", "r²SCAN relaxation (12 atoms, 128 k-points, 2 steps): 15 s on 4 vCPUs (AMD EPYC).", "r²SCAN DFPT electron–phonon coupling with its ground state, Boltzmann resistivity and Eliashberg equations (12 atoms, 108 k-points, 4-point q-mesh, 2,048-point fine k- and q-mesh): 37 min on 16 vCPUs (AMD EPYC).", "Together these used 9.9 vCPU-hours."]}}